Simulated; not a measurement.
{"formula": "V6PdSb", "space_group": "Pm-3", "property": "magnetic moments under pressure", "method": {"name": "r²SCAN, from cells of slightly less and more volume with the shape and atoms relaxed, at 0 K", "program": "dft", "known_error": "In our tests of r²SCAN on three strongly magnetic metals, the net moment's fall with pressure was within 12% of the measured one in two of them, but three times too small in YFe₂, and in 29 crystals whose d ln m/d ln V was 1 or more, another meta-GGA found no magnetic order in half, and typically differed by a factor of two in the rest."}, "notes": ["r²SCAN can give V, Cr or Mn moments that are too large, or that the real metal lacks, and may then make it far too soft. In one test, on ten metals in which a third or more of the atoms were of those elements and had at least 1 μB, three bulk moduli were 24 to 43% below the measured ones, and the rest within 18%.", "The values leave out spin–orbit coupling.", "The remaining notes are on the crystal's structure and ground state.", "r²SCAN can give a metal moments that are too large, or that the real one lacks, and can choose the wrong order."], "caution": "The crystal's structure or ground state is in some doubt; see the notes after the results.", "structure": {"cell": {"a": 4.904}, "sites": [["V", "6f", 0.2444, 0, 0.5], ["Pd", "1a", 0, 0, 0], ["Sb", "1b", 0.5, 0.5, 0.5]], "relaxed_in": "r²SCAN", "starting_structure": "a calculated one, made by putting other elements into a structure from the Materials Project or the Crystallography Open Database and relaxing it with the learned potential PET-OMat"}, "values": {"log_moment_slope_with_log_volume": 3.97, "hydrostatic_bulk_modulus_GPa": 135}, "ground_state": {"method": "r²SCAN", "program": "dft", "energy_above_hull_meV_per_atom": 62, "magnetic_order": "antiferromagnetic"}, "notes_on_the_results": {"notes": ["With 2% less and more volume (steps of 0.02 in ln V), and the shape and atoms relaxed, in the same magnetic order, the pressure changes by +2.83 and −2.56 GPa, which is a bulk modulus of 135 GPa.", "The integral of the spin density's size, which is 1.05 μB per atom, changes by −8.17% when squeezed and by +7.71% when stretched, so d ln m/d ln V is 3.97.", "The remaining notes are on the crystal's structure and ground state.", "In its magnetic order, a distortion strains the crystal by up to 1.3% and shifts atoms by up to 0.04 Å, which is averaged out in the structure that is given."]}, "run_times": {"this_property": ["r²SCAN relaxation in a fixed cell, 5 runs (8 atoms, 686 k-points, spin-polarised): from 43 s (1 step) to 1.8 min (3 steps) on 16 vCPUs (Intel Xeon), summing to 6.0 min."]}}